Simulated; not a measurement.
{"formula": "Sr2Fe3Sb(PO4)6", "space_group": "R3", "property": "effective masses", "method": {"name": "r²SCAN+U without spin–orbit coupling or phonons, as the bare bands' conductivity masses, averaged over each edge's carriers at 300 K", "program": "The DFT code and BoltzTraP2 26.3.1"}, "notes": ["A carrier's mass is the harmonic mean over directions.", "The distance to the next band is the least at one k-point, among the states within 0.1 eV of the edge.", "A density-of-states mass is that of one band with both spins which would hold as many carriers.", "The moments are held in their order, which a real crystal may have lost at 300 K. Another order, even of nearly the same energy, can halve or double a heavy mass.", "These masses can depend strongly on the U, and with the same U two codes differed by a quarter in one of our tests. Real carriers in such a crystal may hop as small polarons, which are left out.", "Coordinates of k are in the reciprocal axes of the conventional cell.", "The remaining notes are on the crystal's structure and ground state.", "In our tests on oxides, the gap in r²SCAN with a U missed measured ones by 0.5 eV on average, and was about as often too wide as too narrow.", "r²SCAN+U can choose the wrong magnetic order, or give one to a crystal that really has none."], "caution": "Some of these results are doubtful; see the notes after them.", "structure": {"cell": {"a": 8.332, "c": 22.882}, "sites": [["Sr", "3a", 0, 0, -0.0002], ["Sr", "3a", 0, 0, 0.4957], ["Fe", "3a", 0, 0, 0.1475], ["Fe", "3a", 0, 0, 0.3465], ["Fe", "3a", 0, 0, 0.6426], ["Sb", "3a", 0, 0, 0.8432], ["P", "9b", -0.0001, 0.7082, 0.744], ["P", "9b", 0.0018, 0.2909, 0.2446], ["O", "9b", 0.0731, 0.2064, 0.8993], ["O", "9b", -0.0242, 0.807, 0.4071], ["O", "9b", 0.069, 0.2258, 0.1929], ["O", "9b", 0.0071, 0.8068, 0.688], ["O", "9b", 0.1466, 0.4534, 0.9681], ["O", "9b", 0.1817, 0.7402, 0.4641], ["O", "9b", 0.1317, 0.4991, 0.2511], ["O", "9b", 0.1944, 0.7406, 0.756]], "relaxed_in": "r²SCAN+U (U = 2.5 eV on Fe)", "starting_structure": "a calculated one from the Materials Project"}, "values": {"electron_mass_mₑ": 29, "electron_masses_by_direction_mₑ": {"in the ab plane": 31, "along c": 25}, "electron_density_of_states_mass_mₑ": 9.9, "effective_density_of_conduction_states_at_300_K_per_cm3": 7.9e+20, "conduction_bottom_at": "zone-boundary point k = (0, 0.5, 1)", "distance_to_the_next_conduction_band_of_its_spin_eV": 0.01, "distance_to_the_conduction_bottom_of_the_other_spin_eV": 0.11, "hole_mass_mₑ": 8.0, "hole_masses_by_direction_mₑ": {"in the ab plane": 8.9, "along c": 6.7}, "hole_density_of_states_mass_mₑ": 6.2, "effective_density_of_valence_states_at_300_K_per_cm3": 3.9e+20, "valence_top_at": "zone-boundary point k = (0, 0.5, 1)", "distance_to_the_next_valence_band_of_its_spin_eV": 0.03, "distance_to_the_valence_top_of_the_other_spin_eV": 0.18}, "ground_state": {"method": "r²SCAN+U", "program": "dft", "energy_above_hull_meV_per_atom": 0, "magnetic_order": "ferrimagnetic"}, "notes_on_the_results": {"on_the_method": {"known_error": "We have no test on magnets or on bands as narrow as its electrons' and holes', whose masses depend strongly on the functional and the U, and whose real carriers often hop as small polarons."}}, "run_times": {"this_property": ["r²SCAN+U single point with band energies, 5 runs (36 atoms, 108 k-points, spin-polarised): from 39 s (bands at 6 k-points) to 8.1 min (bands at 320 k-points) on 16 vCPUs (AMD EPYC), summing to 22 min.", "BoltzTraP2, band interpolation and Boltzmann transport (36 atoms, 19 bands, 178 irreducible k-points): 10 s on 4 vCPUs (AMD EPYC).", "Together these used 5.8 vCPU-hours."]}}